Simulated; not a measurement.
{"formula": "Co2Mn3Cr3O16", "space_group": "Cm", "property": "magnetic ground state among collinear orders", "method": {"name": "r²SCAN+U (U = 2.3 eV on Co, 1.7 eV on Mn and 1 eV on Cr)", "program": "dft", "known_error": "On oxides and halides with a U in our tests, it told rightly whether a magnet has a net moment or is an antiferromagnet in 158 of 184, missed measured ordered moments by 0.3 μB on average, and gave an order to 10 of 11 that really have none. Its competing phases and elements may have used any of our builds. Put on one zero, their energies agreed within 0.13 meV per atom in nine of ten, but about one magnetic run in fifty ended in another state."}, "notes": ["The moments are spins alone, and a site's is that within a sphere whose radius is about 0.4 of its atom's shortest bond.", "A label such as Co1 counts that element's sites, in the structure's order.", "The polarisation is averaged over about 0.1 eV."], "caution": "Some of these results are doubtful; see the notes after them.", "values": {"magnetic_order": "ferrimagnetic", "kind_of_order_is_decided_in_this_method": false, "net_moment_μB_per_formula_unit": 13.0, "magnetisation_T": 0.63, "site_moments_μB": {"Co1": -0.03, "Co2": -0.76, "Mn1": 2.68, "Mn2": 2.65, "Cr1": 1.64, "Cr2": 1.62, "O2": -0.08, "O3": -0.11, "O4": -0.09, "O5": -0.11, "O8": -0.14, "O9": -0.14, "O10": -0.11, "O11": -0.04, "O12": -0.11}, "spin_polarisation_at_fermi_level_percent": 100, "whole_band_gap_of_the_insulating_spin_eV": 2.24, "list_of_orders": [{"order": "parallel spins (1.2 μB on only half of the Co)", "energy_meV_per_magnetic_atom": 0}, {"order": "spins opposed in none of the Mn2–Mn2 pairs at 2.80 Å, none of the Co2–Mn1 pairs at 2.81 Å, all of the Co1–Mn2 pairs at 2.82 Å, all of the Co1–Cr2 pairs at 3.38 Å, all of the Co2–Cr1 pairs at 3.39 Å, none of the Co1–Cr2 pairs at 3.44 Å and none of the Cr2–Mn2 pairs at 4.49 Å (1.2 μB on Co)", "energy_meV_per_magnetic_atom": 49}, {"order": "spins opposed in none of the Mn2–Mn2 pairs at 2.80 Å, none of the Co2–Mn1 pairs at 2.81 Å, none of the Co1–Mn2 pairs at 2.82 Å, all of the Co1–Cr2 pairs at 3.38 Å, none of the Co2–Cr1 pairs at 3.39 Å, all of the Co1–Cr2 pairs at 3.44 Å and all of the Cr2–Mn2 pairs at 4.49 Å (1.2 to 2.6 μB on Co)", "energy_meV_per_magnetic_atom": 126}, {"order": "spins opposed in all of the Mn2–Mn2 pairs at 2.80 Å, none of the Co2–Mn1 pairs at 2.81 Å, half of the Co1–Mn2 pairs at 2.82 Å, none of the Co1–Cr2 pairs at 3.38 Å, none of the Co2–Cr1 pairs at 3.39 Å, none of the Co1–Cr2 pairs at 3.44 Å and half of the Cr2–Mn2 pairs at 4.49 Å (1.2 to 2.6 μB on Co)", "energy_meV_per_magnetic_atom": 133}, {"order": "Co and Cr opposed to Mn (spins opposed in none of the Mn2–Mn2 pairs at 2.80 Å, all of the Co2–Mn1 pairs at 2.81 Å, all of the Co1–Mn2 pairs at 2.82 Å, none of the Co1–Cr2 pairs at 3.38 Å, none of the Co2–Cr1 pairs at 3.39 Å, none of the Co1–Cr2 pairs at 3.44 Å and all of the Cr2–Mn2 pairs at 4.49 Å) (1.1 to 2.7 μB on Co)", "energy_meV_per_magnetic_atom": 148}, {"order": "Co and Mn opposed to Cr (spins opposed in none of the Mn2–Mn2 pairs at 2.80 Å, none of the Co2–Mn1 pairs at 2.81 Å, none of the Co1–Mn2 pairs at 2.82 Å, all of the Co1–Cr2 pairs at 3.38 Å, all of the Co2–Cr1 pairs at 3.39 Å, all of the Co1–Cr2 pairs at 3.44 Å and all of the Cr2–Mn2 pairs at 4.49 Å) (1.0 to 2.6 μB on Co)", "energy_meV_per_magnetic_atom": 161}]}, "structure": {"cell": {"a": 9.849, "b": 5.683, "c": 8.542, "beta": 90.41}, "sites": [["Co", "2a", 0, 0, 0], ["Co", "2a", 0.3355, 0, 0.5025], ["Mn", "2a", 0.4959, 0, 0.2332], ["Mn", "4b", 0.0791, 0.2459, 0.7286], ["Cr", "2a", 0.8283, 0, 0.7188], ["Cr", "4b", 0.2458, 0.2536, 0.2204], ["O", "2a", 0.0011, 0, 0.612], ["O", "2a", 0.1445, 0, 0.8581], ["O", "2a", 0.1953, 0, 0.3593], ["O", "2a", 0.3332, 0, 0.1146], ["O", "2a", 0.4933, 0, 0.6185], ["O", "2a", 0.6622, 0, 0.8354], ["O", "2a", 0.6643, 0, 0.3389], ["O", "2a", 0.8393, 0, 0.1265], ["O", "4b", 0.0839, 0.2446, 0.1227], ["O", "4b", 0.2525, 0.2474, 0.6196], ["O", "4b", 0.405, 0.2167, 0.3615], ["O", "4b", 0.4266, 0.2867, 0.8576]], "relaxed_in": "r²SCAN+U (U = 2.3 eV on Co, 1.7 eV on Mn and 1 eV on Cr)", "starting_structure": "a calculated one from the Materials Project"}, "ground_state": {"method": "r²SCAN+U", "program": "dft", "energy_above_hull_meV_per_atom": 145}, "notes_on_the_results": {"notes": ["By their coarse meshes of k-points, the list's energies can be several meV off.", "The magnetic order is undecided, since the lowest states are too close to rank with confidence. One of them has a net moment of 10.5 μB per formula unit, and the values are for another. Spins are opposed in all of the Co2–Mn1 pairs at 2.80 Å and in none of the Cr2–Cr2 pairs at 2.80 Å.", "This is the lowest state found from 56 collinear starts. The list's distances and energies, per magnetic atom, are from rougher runs with fewer k-points, on the structure relaxed from parallel spins. With the two compared states relaxed and with the full k-points, the best other state whose large spins aren't parallel (spins opposed in none of the Mn2–Mn2 pairs at 2.80 Å, none of Co2–Mn1 at 2.81 Å, none of Co2–Cr1 at 3.39 Å and all of Cr2–Mn2 at 4.49 Å) lies 10.5 meV per magnetic atom higher. The list leaves out further states, from +126 up. The atoms that count as magnetic here are half of the Co, all of the Mn and all of the Cr.", "The electrons with a U may settle in several states, and this is the lowest that a search found in this cell. A run that starts from free atoms' orbitals, with high parallel spins, ends instead in another metallic state. That lies 72 meV per atom above the lowest state that a search of the orbitals finds, with both on a starting guess that a learned potential had relaxed and DFT hadn't.", "It is a half-metal, with its gap in the minority spin.", "The crystal comes out as a metal with its U, which suits insulators: a U favours moments, and an order of charges or orbitals that would open a gap can be missed."]}}